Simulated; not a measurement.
{"formula": "Zn2Ga6Sn", "space_group": "P4/mmm", "property": "orbital make-up of the electronic states", "method": {"name": "r²SCAN, with Löwdin's projections of the states", "program": "our DFT code", "known_error": "In our tests on 61 crystals, our DFT code and VASP agreed within 0.05 eV on a centre and 1 point on a share nine times in ten, but another choice of orbitals often changes a share by 10 to 60% of itself, and typically moves a centre by 0.1 eV, or by 0.3 for an early metal's d and 0.7 for a metal's p."}, "notes": ["Our DFT code projects the states on free atoms' orbitals, made orthogonal by Löwdin's method, and our own script averages over energy, so counts and shares are approximate.", "A shell's centre is the mean energy of the middle 80% of its filled states, over all its element's atoms, and its marks are the means around their 10% and 90% points. Its count includes its share of the bonds, so a formally empty shell has one too.", "In our tests against measurement (in arXiv:1505.05245 and arXiv:2007.11150), r²SCAN put the d states of Zn and Cd 1.6 to 3.2 eV too high.", "Energies are from the Fermi level, and states are counted down to −17 eV. A shell may have gaps between its marks, so its centre is a mean and needn't be a level. Weight in a distant band can pull a mark far out, and the centre too.", "Densities of states are of both spins, and are converged to about 5%, except beside narrow peaks and in dips. Those at the Fermi level are averaged over about 0.1 eV, so beside a steep edge they take in its tail.", "The rest of the states lies in shells that aren't named, such as most elements' outer s, or in no orbital, as between the atoms. Most metals' empty p shells aren't projected on, so their neighbours' counts and shares take in part of that weight.", "These states are calculated without spin–orbit coupling, which would split Sn 5p.", "The remaining notes are on the crystal's structure and ground state.", "r²SCAN puts grey tin, the reference for Sn, about 0.1 eV per atom too far below white tin, the metal (against the real difference in Mehl et al., arXiv:2010.07168). So a metal's formation energy can be about 0.1 eV too high for each Sn atom, as our fit to measured intermetallics also finds, with a wide scatter. That changes its energy above the hull only where elemental Sn is a competing phase."], "structure": {"cell": {"a": 3.928, "c": 10.706}, "sites": [["Zn", "2g", 0, 0, 0.384], ["Ga", "1a", 0, 0, 0], ["Ga", "1c", 0.5, 0.5, 0], ["Ga", "4i", 0, 0.5, 0.2141], ["Sn", "1d", 0.5, 0.5, 0.5]], "relaxed_in": "r²SCAN", "starting_structure": "a calculated one from the Alexandria database"}, "values": {"filled_shells": {"Zn 3d": {"electrons_per_atom": 9.9, "centre_eV": -7.79, "lower_mark_eV": -8.2, "upper_mark_eV": -7.4}, "Ga 4s": {"electrons_per_atom": 1.2, "centre_eV": -5.49, "lower_mark_eV": -10.1, "upper_mark_eV": -1.1}, "Ga 4p": {"electrons_per_atom": 2.0, "centre_eV": -4.33, "lower_mark_eV": -9.4, "upper_mark_eV": -0.7}, "Sn 5s": {"electrons_per_atom": 1.8, "centre_eV": -6.64, "lower_mark_eV": -9.5, "upper_mark_eV": -2.4}, "Sn 5p": {"electrons_per_atom": 2.7, "centre_eV": -3.05, "lower_mark_eV": -7.6, "upper_mark_eV": -0.5}}, "states_at_the_fermi_level_per_eV_per_atom": 0.32, "mean_states_per_eV_per_atom_in_ranges_from_the_fermi_level": {"−1.5 to 0 eV": 0.37, "−0.3 to 0 eV": 0.36, "0 to 0.3 eV": 0.34, "0 to 1.5 eV": 0.37}, "shares_at_the_fermi_level_percent": {"Ga 4p": 48, "Ga 4s": 21, "Sn 5p": 18, "Sn 5s": 2, "Zn 3d": 1, "the rest": 11}, "states_at_the_fermi_level_per_eV_per_atom_of_its_element": {"Zn 3d": 0.01, "Ga 4s": 0.1, "Ga 4p": 0.23, "Sn 5s": 0.045, "Sn 5p": 0.52}}, "ground_state": {"method": "r²SCAN", "program": "our DFT code", "energy_above_hull_meV_per_atom": 145, "magnetic_order": "none"}, "notes_on_the_results": {"notes": ["Within 1.5 eV of the Fermi level the density of states, per eV and atom and averaged over about 0.1 eV, is highest (0.42) at +1.10 eV. Within 1.5 eV of the Fermi level it is lowest (0.32) at the Fermi level."]}, "run_times": {"this_property": ["Our DFT code, r²SCAN single point with density of states (9 atoms, 324 k-points, 1,734-point k-mesh for the density of states): 9 s on 16 vCPUs (AMD EPYC)."]}}